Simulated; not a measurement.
{"material": "amorphous Ti₀.₉Ga₀.₁O₁.₉₅ on GaN", "family": "amorphous insulators on GaN and silicon carbide", "design": {"channel": "GaN", "host": "Ti", "guest": "Ga", "share": 0.1, "nitrogen": 0}, "what": "one periodic stack of amorphous Ti₀.₉Ga₀.₁O₁.₉₅ and GaN(0001), with two interfaces", "formula": "Ga124Ti34H18N120O83", "method": "Quenched from the melt with the learned potential PET-MAD, and partly relaxed in r²SCAN with the channel's inner planes held. The barriers use this stack's line-up, HSE06 edges for the channel, and dielectric-dependent PBE0 edges for the vibrating glass. The channel is two mirrored halves, whose backs are capped with hydrogen and face each other across a gap.", "check_against_measurements": {"summary": "Barriers for holes were compared with 18 photoemission values from three groups, mostly of simple oxides on GaN. A change of insulator within one group's values was 0.63 eV off, against 1.03 eV for predicting no change, but among the metal oxides alone it was hardly better than predicting no change. Barriers for electrons failed the same check (1.6 eV off, no better than no change), and oxynitrides, the interface's own dipole and the other properties are unchecked.", "properties": {"barrier for holes": {"bar": "missed, with an error in a change of 0.63 eV, where 0.5 was allowed and predicting no change gives 1.03", "least_change_taken_as_resolved": "0.65 eV"}}, "failed": {"barrier for electrons": "an error in a change of 1.63 eV, against a bar of 0.50 and 1.60 for predicting no change"}}, "known_limit": "Against 12 measured cases on GaN and SiC, ten of this method's conduction edges were within about 0.8 eV, as often high as low. MgO's was about 3 eV too low, and that of an oxide of Al and Ti 1.5 eV too high. So a change in the barrier for electrons between insulators was no better than predicting none.", "caveats": ["By our own rule, a cell is partly crystallised if its cations' strongest Bragg peak is over half a perfect crystal's. Glassy ones have 0.15 to 0.4 of it, and some lie between.", "The hybrid's gaps of these glasses can miss those of real films by about 2 eV either way. Silica's is 9.9 eV against a measured 8.9 (Afanas'ev and Stesmans, 2000), and MgO's barriers on GaN are 2.3 eV for holes and 0.1 for electrons, against a measured 1.2 and 2.8 (Supardan and colleagues, 2019)."], "against_photoemission": "This very pair wasn't compared. In the check's TiO₂ on GaN, the insulator's conduction edge over the channel's valence edge is 0.53 eV above one group's measured value, and the barrier for holes is 0.34 eV above one group's measured value. This design may miss by another amount.", "quench_ps": 14.1, "partly_crystallised": false, "strongest_bragg_peak_of_the_cations": 0.339, "barriers_ev": {"electrons": 0.886, "holes": 0.73}, "r2scan_gap_at_one_k_point_ev": 2.13, "largest_force_left_ev_angstrom": 0.077, "structure_from_learned_potential": {"lattice_angstrom": [[9.567, 5.524, 0.0], [-9.567, 5.524, 0.0], [0.0, 0.0, 46.024]], "sites_fractional": [["Ga", 0.9979, 0.5001, 0.6089], ["Ga", 0.1701, 0.8395, 0.6086], ["Ga", 0.0083, 0.003, 0.6115], ["Ga", 0.165, 0.3326, 0.6099], ["Ga", 0.3322, 0.6684, 0.6075], ["Ga", 0.3375, 0.1709, 0.6091], ["Ga", 0.5021, 0.5037, 0.61], ["Ga", 0.6634, 0.8343, 0.6113], ["Ga", 0.5003, 0.0033, 0.6066], ["Ga", 0.6679, 0.3346, 0.6078], ["Ga", 0.8395, 0.6699, 0.6094], ["Ga", 0.8333, 0.1687, 0.6087], ["N", 0.1641, 0.6686, 0.5955], ["N", 0.3349, 0.0049, 0.5942], ["N", 0.1702, 0.1708, 0.5958], ["N", 0.3326, 0.5, 0.5961], ["N", 0.4992, 0.8338, 0.5945], ["N", 0.5027, 0.3385, 0.5954], ["N", 0.6708, 0.6709, 0.597], ["N", 0.8362, 0.0001, 0.5981], ["N", 0.6682, 0.1679, 0.5943], ["N", 0.8336, 0.501, 0.5949], ["N", 0.0029, 0.8384, 0.5952], ["N", 0.0009, 0.3349, 0.5951], ["Ga", 0.166, 0.667, 0.553], ["Ga", 0.3332, 0.0007, 0.5525], ["Ga", 0.1669, 0.1671, 0.5534], ["Ga", 0.3331, 0.4993, 0.5534], ["Ga", 0.5003, 0.8332, 0.5526], ["Ga", 0.5001, 0.334, 0.5531], ["Ga", 0.6674, 0.6674, 0.554], ["Ga", 0.834, 0.9995, 0.5543], ["Ga", 0.6672, 0.167, 0.5524], ["Ga", 0.8336, 0.5003, 0.5528], ["Ga", 0.0004, 0.8345, 0.5532], ["Ga", 0.0004, 0.3337, 0.553], ["N", 0.0, 0.5, 0.5393], ["N", 0.1667, 0.8333, 0.5393], ["N", 0.0, 0.0, 0.5393], ["N", 0.1667, 0.3333, 0.5393], ["N", 0.3333, 0.6667, 0.5393], ["N", 0.3333, 0.1667, 0.5393], ["N", 0.5, 0.5, 0.5393], ["N", 0.6667, 0.8333, 0.5393], ["N", 0.5, 0.0, 0.5393], ["N", 0.6667, 0.3333, 0.5393], ["N", 0.8333, 0.6667, 0.5393], ["N", 0.8333, 0.1667, 0.5393], ["Ga", 0.0, 0.5, 0.4968], ["Ga", 0.1667, 0.8333, 0.4968], ["Ga", 0.0, 0.0, 0.4968], ["Ga", 0.1667, 0.3333, 0.4968], ["Ga", 0.3333, 0.6667, 0.4968], ["Ga", 0.3333, 0.1667, 0.4968], ["Ga", 0.5, 0.5, 0.4968], ["Ga", 0.6667, 0.8333, 0.4968], ["Ga", 0.5, 0.0, 0.4968], ["Ga", 0.6667, 0.3333, 0.4968], ["Ga", 0.8333, 0.6667, 0.4968], ["Ga", 0.8333, 0.1667, 0.4968], ["N", 0.1667, 0.6667, 0.4829], ["N", 0.3333, 1.0, 0.4829], ["N", 0.1667, 0.1667, 0.4829], ["N", 0.3333, 0.5, 0.4829], ["N", 0.5, 0.8333, 0.4829], ["N", 0.5, 0.3333, 0.4829], ["N", 0.6667, 0.6667, 0.4829], ["N", 0.8333, 1.0, 0.4829], ["N", 0.6667, 0.1667, 0.4829], ["N", 0.8333, 0.5, 0.4829], ["N", 0.0, 0.8333, 0.4829], ["N", 1.0, 0.3333, 0.4829], ["Ga", 0.1667, 0.6667, 0.4403], ["Ga", 0.3333, 1.0, 0.4403], ["Ga", 0.1667, 0.1667, 0.4403], ["Ga", 0.3333, 0.5, 0.4403], ["Ga", 0.5, 0.8333, 0.4403], ["Ga", 0.5, 0.3333, 0.4403], ["Ga", 0.6667, 0.6667, 0.4403], ["Ga", 0.8333, 1.0, 0.4403], ["Ga", 0.6667, 0.1667, 0.4403], ["Ga", 0.8333, 0.5, 0.4403], ["Ga", 0.0, 0.8333, 0.4403], ["Ga", 1.0, 0.3333, 0.4403], ["N", 0.0, 0.5, 0.4264], ["N", 0.1667, 0.8333, 0.4264], ["N", 0.0, 0.0, 0.4264], ["N", 0.1667, 0.3333, 0.4264], ["N", 0.3333, 0.6667, 0.4264], ["N", 0.3333, 0.1667, 0.4264], ["N", 0.5, 0.5, 0.4264], ["N", 0.6667, 0.8333, 0.4264], ["N", 0.5, 0.0, 0.4264], ["N", 0.6667, 0.3333, 0.4264], ["N", 0.8333, 0.6667, 0.4264], ["N", 0.8333, 0.1667, 0.4264], ["Ga", 0.0, 0.5, 0.3839], ["Ga", 0.1667, 0.8333, 0.3839], ["Ga", 0.0, 0.0, 0.3839], ["Ga", 0.1667, 0.3333, 0.3839], ["Ga", 0.3333, 0.6667, 0.3839], ["Ga", 0.3333, 0.1667, 0.3839], ["Ga", 0.5, 0.5, 0.3839], ["Ga", 0.6667, 0.8333, 0.3839], ["Ga", 0.5, 0.0, 0.3839], ["Ga", 0.6667, 0.3333, 0.3839], ["Ga", 0.8333, 0.6667, 0.3839], ["Ga", 0.8333, 0.1667, 0.3839], ["N", 0.1667, 0.6667, 0.37], ["N", 0.3333, 1.0, 0.37], ["N", 0.1667, 0.1667, 0.37], ["N", 0.3333, 0.5, 0.37], ["N", 0.5, 0.8333, 0.37], ["N", 0.5, 0.3333, 0.37], ["N", 0.6667, 0.6667, 0.37], ["N", 0.8333, 1.0, 0.37], ["N", 0.6667, 0.1667, 0.37], ["N", 0.8333, 0.5, 0.37], ["N", 0.0, 0.8333, 0.37], ["N", 1.0, 0.3333, 0.37], ["H", 0.3333, 1.0, 0.3478], ["H", 0.1667, 0.1667, 0.3478], ["H", 0.3333, 0.5, 0.3478], ["H", 0.5, 0.8333, 0.3478], ["H", 0.6667, 0.6667, 0.3478], ["H", 0.6667, 0.1667, 0.3478], ["H", 0.8333, 0.5, 0.3478], ["H", 0.0, 0.8333, 0.3478], ["H", 1.0, 0.3333, 0.3478], ["Ga", 0.9995, 0.4989, 0.0004], ["Ga", 0.166, 0.8341, 0.9997], ["Ga", 0.9934, 0.9965, 0.9993], ["Ga", 0.1664, 0.3325, 0.0013], ["Ga", 0.3342, 0.6704, 0.999], ["Ga", 0.3275, 0.1624, 0.0029], ["Ga", 0.496, 0.4961, 0.9987], ["Ga", 0.6625, 0.8354, 0.0003], ["Ga", 0.4974, 0.9997, 0.9993], ["Ga", 0.667, 0.3328, 0.9998], ["Ga", 0.8308, 0.6662, 0.9986], ["Ga", 0.8337, 0.1688, 0.0035], ["N", 0.1662, 0.6673, 0.0132], ["N", 0.3322, 0.9989, 0.0149], ["N", 0.1599, 0.1632, 0.0145], ["N", 0.3336, 0.5015, 0.013], ["N", 0.4974, 0.8353, 0.0147], ["N", 0.4976, 0.3318, 0.0139], ["N", 0.6613, 0.6655, 0.0126], ["N", 0.8296, 0.9988, 0.0152], ["N", 0.6637, 0.166, 0.0138], ["N", 0.8337, 0.5008, 0.0138], ["N", 0.9973, 0.8315, 0.013], ["N", 0.0022, 0.3346, 0.0155], ["Ga", 0.1671, 0.667, 0.0559], ["Ga", 0.3335, 0.9993, 0.0567], ["Ga", 0.1649, 0.1658, 0.0568], ["Ga", 0.3341, 0.5009, 0.056], ["Ga", 0.4999, 0.8339, 0.0564], ["Ga", 0.5003, 0.3338, 0.0564], ["Ga", 0.666, 0.6666, 0.0557], ["Ga", 0.833, 0.9993, 0.0569], ["Ga", 0.6654, 0.1663, 0.0564], ["Ga", 0.8337, 0.5004, 0.0561], ["Ga", 0.9996, 0.833, 0.0558], ["Ga", 0.0008, 0.334, 0.0572], ["N", 0.0, 0.5, 0.0703], ["N", 0.1667, 0.8333, 0.0703], ["N", 0.0, 0.0, 0.0703], ["N", 0.1667, 0.3333, 0.0703], ["N", 0.3333, 0.6667, 0.0703], ["N", 0.3333, 0.1667, 0.0703], ["N", 0.5, 0.5, 0.0703], ["N", 0.6667, 0.8333, 0.0703], ["N", 0.5, 0.0, 0.0703], ["N", 0.6667, 0.3333, 0.0703], ["N", 0.8333, 0.6667, 0.0703], ["N", 0.8333, 0.1667, 0.0703], ["Ga", 0.0, 0.5, 0.1129], ["Ga", 0.1667, 0.8333, 0.1129], ["Ga", 0.0, 0.0, 0.1129], ["Ga", 0.1667, 0.3333, 0.1129], ["Ga", 0.3333, 0.6667, 0.1129], ["Ga", 0.3333, 0.1667, 0.1129], ["Ga", 0.5, 0.5, 0.1129], ["Ga", 0.6667, 0.8333, 0.1129], ["Ga", 0.5, 0.0, 0.1129], ["Ga", 0.6667, 0.3333, 0.1129], ["Ga", 0.8333, 0.6667, 0.1129], ["Ga", 0.8333, 0.1667, 0.1129], ["N", 0.1667, 0.6667, 0.1268], ["N", 0.3333, 1.0, 0.1268], ["N", 0.1667, 0.1667, 0.1268], ["N", 0.3333, 0.5, 0.1268], ["N", 0.5, 0.8333, 0.1268], ["N", 0.5, 0.3333, 0.1268], ["N", 0.6667, 0.6667, 0.1268], ["N", 0.8333, 1.0, 0.1268], ["N", 0.6667, 0.1667, 0.1268], ["N", 0.8333, 0.5, 0.1268], ["N", 0.0, 0.8333, 0.1268], ["N", 1.0, 0.3333, 0.1268], ["Ga", 0.1667, 0.6667, 0.1693], ["Ga", 0.3333, 1.0, 0.1693], ["Ga", 0.1667, 0.1667, 0.1693], ["Ga", 0.3333, 0.5, 0.1693], ["Ga", 0.5, 0.8333, 0.1693], ["Ga", 0.5, 0.3333, 0.1693], ["Ga", 0.6667, 0.6667, 0.1693], ["Ga", 0.8333, 1.0, 0.1693], ["Ga", 0.6667, 0.1667, 0.1693], ["Ga", 0.8333, 0.5, 0.1693], ["Ga", 0.0, 0.8333, 0.1693], ["Ga", 1.0, 0.3333, 0.1693], ["N", 0.0, 0.5, 0.1832], ["N", 0.1667, 0.8333, 0.1832], ["N", 0.0, 0.0, 0.1832], ["N", 0.1667, 0.3333, 0.1832], ["N", 0.3333, 0.6667, 0.1832], ["N", 0.3333, 0.1667, 0.1832], ["N", 0.5, 0.5, 0.1832], ["N", 0.6667, 0.8333, 0.1832], ["N", 0.5, 0.0, 0.1832], ["N", 0.6667, 0.3333, 0.1832], ["N", 0.8333, 0.6667, 0.1832], ["N", 0.8333, 0.1667, 0.1832], ["Ga", 0.0, 0.5, 0.2257], ["Ga", 0.1667, 0.8333, 0.2257], ["Ga", 0.0, 0.0, 0.2257], ["Ga", 0.1667, 0.3333, 0.2257], ["Ga", 0.3333, 0.6667, 0.2257], ["Ga", 0.3333, 0.1667, 0.2257], ["Ga", 0.5, 0.5, 0.2257], ["Ga", 0.6667, 0.8333, 0.2257], ["Ga", 0.5, 0.0, 0.2257], ["Ga", 0.6667, 0.3333, 0.2257], ["Ga", 0.8333, 0.6667, 0.2257], ["Ga", 0.8333, 0.1667, 0.2257], ["N", 0.1667, 0.6667, 0.2396], ["N", 0.3333, 1.0, 0.2396], ["N", 0.1667, 0.1667, 0.2396], ["N", 0.3333, 0.5, 0.2396], ["N", 0.5, 0.8333, 0.2396], ["N", 0.5, 0.3333, 0.2396], ["N", 0.6667, 0.6667, 0.2396], ["N", 0.8333, 1.0, 0.2396], ["N", 0.6667, 0.1667, 0.2396], ["N", 0.8333, 0.5, 0.2396], ["N", 0.0, 0.8333, 0.2396], ["N", 1.0, 0.3333, 0.2396], ["H", 0.3333, 1.0, 0.2618], ["H", 0.1667, 0.1667, 0.2618], ["H", 0.3333, 0.5, 0.2618], ["H", 0.5, 0.8333, 0.2618], ["H", 0.6667, 0.6667, 0.2618], ["H", 0.6667, 0.1667, 0.2618], ["H", 0.8333, 0.5, 0.2618], ["H", 0.0, 0.8333, 0.2618], ["H", 1.0, 0.3333, 0.2618], ["O", 0.8757, 0.1512, 0.866], ["Ti", 0.3203, 0.9957, 0.9392], ["O", 0.2713, 0.99, 0.8534], ["O", 0.8826, 0.8978, 0.7901], ["O", 0.1399, 0.3317, 0.6507], ["O", 0.4876, 0.6164, 0.8453], ["O", 0.3896, 0.6944, 0.7929], ["O", 0.6706, 0.3468, 0.9602], ["O", 0.1291, 0.3896, 0.854], ["O", 0.4771, 0.997, 0.9588], ["O", 0.9824, 0.3074, 0.6969], ["O", 0.4823, 0.4532, 0.9567], ["Ti", 0.5457, 0.812, 0.7684], ["Ti", 0.6949, 0.0687, 0.8783], ["Ti", 0.4579, 0.5612, 0.8085], ["O", 0.0623, 0.4179, 0.9047], ["O", 0.966, 0.1644, 0.9185], ["O", 0.3726, 0.7032, 0.96], ["Ga", 0.2044, 0.5545, 0.7845], ["Ti", 0.8276, 0.321, 0.671], ["O", 0.502, 0.4239, 0.8037], ["Ti", 0.7269, 0.8872, 0.7064], ["O", 0.1898, 0.8729, 0.648], ["Ti", 0.7987, 0.7094, 0.7828], ["O", 0.6857, 0.9902, 0.9137], ["O", 0.7958, 0.6443, 0.9595], ["Ti", 0.5009, 0.3138, 0.7747], ["Ti", 0.2804, 0.6746, 0.7232], ["Ga", 0.0379, 0.1674, 0.6762], ["O", 0.5396, 0.386, 0.6975], ["Ti", 0.4796, 0.8563, 0.6662], ["O", 0.9938, 0.4892, 0.6499], ["Ti", 0.8637, 0.0482, 0.7785], ["O", 0.2268, 0.166, 0.8056], ["O", 0.5699, 0.9128, 0.8573], ["O", 0.1306, 0.6047, 0.6941], ["O", 0.5903, 0.2198, 0.7464], ["O", 0.2023, 0.9764, 0.9053], ["O", 0.4254, 0.2659, 0.862], ["Ti", 0.502, 0.5312, 0.6875], ["O", 0.9249, 0.7235, 0.7557], ["O", 0.6729, 0.3218, 0.6479], ["O", 0.6476, 0.6944, 0.6975], ["O", 0.4181, 0.2099, 0.9168], ["Ga", 0.2925, 0.0448, 0.8144], ["O", 0.9785, 0.1797, 0.8053], ["O", 0.3652, 0.1816, 0.6489], ["O", 0.6124, 0.8265, 0.6498], ["O", 0.49, 0.9967, 0.6465], ["O", 0.7331, 0.9021, 0.7457], ["Ti", 0.721, 0.3999, 0.7279], ["Ti", 0.4555, 0.7345, 0.8679], ["O", 0.929, 0.472, 0.8523], ["Ti", 0.1143, 0.8267, 0.7621], ["O", 0.498, 0.5093, 0.6497], ["O", 0.4534, 0.7083, 0.7376], ["Ti", 0.2324, 0.8478, 0.8826], ["Ti", 0.6678, 0.4879, 0.9423], ["O", 0.8603, 0.1873, 0.9634], ["O", 0.3621, 0.2935, 0.7511], ["O", 0.3152, 0.6693, 0.6482], ["Ti", 0.9797, 0.3226, 0.7378], ["Ti", 0.3257, 0.2912, 0.9394], ["O", 0.8342, 0.1952, 0.6485], ["Ti", 0.6486, 0.1401, 0.7806], ["O", 0.1893, 0.8634, 0.9602], ["Ti", 0.0875, 0.5355, 0.8728], ["O", 0.1761, 0.9979, 0.7454], ["Ti", 0.52, 0.0435, 0.7183], ["Ti", 0.5104, 0.2385, 0.6742], ["O", 0.4812, 0.7187, 0.9057], ["Ti", 0.1852, 0.5095, 0.6697], ["Ti", 0.0284, 0.3396, 0.9424], ["O", 0.613, 0.6899, 0.7845], ["O", 0.3698, 0.8872, 0.911], ["O", 0.1787, 0.1594, 0.6985], ["O", 0.8365, 0.5004, 0.6931], ["O", 0.231, 0.2708, 0.9056], ["O", 0.2099, 0.7353, 0.7506], ["O", 0.6614, 0.4738, 0.7557], ["O", 0.3687, 0.8366, 0.7008], ["O", 0.2722, 0.6973, 0.8622], ["O", 0.9427, 0.9782, 0.9609], ["Ti", 0.1476, 0.2567, 0.8215], ["O", 0.6561, 0.8763, 0.9612], ["O", 0.5111, 0.9652, 0.7536], ["Ti", 0.983, 0.6532, 0.6765], ["O", 0.292, 0.1422, 0.9628], ["O", 0.2595, 0.4336, 0.8023], ["O", 0.6702, 0.4727, 0.9036], ["O", 0.0304, 0.1712, 0.7488], ["O", 0.0756, 0.687, 0.8887], ["O", 0.0587, 0.8297, 0.695], ["Ti", 0.4924, 0.8354, 0.9364], ["Ti", 0.1805, 0.9849, 0.6751], ["O", 0.8114, 0.1769, 0.7576], ["O", 0.8848, 0.0113, 0.6918], ["O", 0.064, 0.0355, 0.6504], ["O", 0.1798, 0.3318, 0.9599], ["O", 0.6776, 0.9934, 0.7942], ["O", 0.6423, 0.195, 0.8801], ["O", 0.7453, 0.3022, 0.8013], ["O", 0.8806, 0.4159, 0.7409], ["O", 0.0164, 0.4714, 0.9616], ["O", 0.3238, 0.527, 0.6944], ["Ga", 0.5668, 0.3015, 0.8881], ["O", 0.0454, 0.5407, 0.7979], ["Ti", 0.271, 0.1446, 0.8802], ["Ti", 0.881, 0.4778, 0.8148], ["Ti", 0.0505, 0.2461, 0.8815], ["O", 0.1713, 0.8754, 0.7977], ["O", 0.668, 0.2268, 0.6968], ["O", 0.617, 0.9697, 0.697], ["O", 0.4664, 0.1415, 0.7949], ["Ti", 0.831, 0.0285, 0.9431], ["O", 0.3912, 0.079, 0.6974], ["Ti", 0.1872, 0.161, 0.7386], ["O", 0.8252, 0.609, 0.8102], ["O", 0.893, 0.6758, 0.6471], ["O", 0.1556, 0.4736, 0.747], ["O", 0.1272, 0.1539, 0.8585]]}, "structure_after_r2scan": {"lattice_angstrom": [[9.567, 5.524, 0.0], [-9.567, 5.524, 0.0], [0.0, 0.0, 46.024]], "sites_fractional": [["Ga", 0.9996, 0.4987, 0.6087], ["Ga", 0.1693, 0.8354, 0.6089], ["Ga", 0.0073, 0.0007, 0.6106], ["Ga", 0.1658, 0.3311, 0.6099], ["Ga", 0.3326, 0.6667, 0.608], ["Ga", 0.3371, 0.1681, 0.6099], ["Ga", 0.5017, 0.5022, 0.6097], ["Ga", 0.6639, 0.8328, 0.6115], ["Ga", 0.5001, 0.0013, 0.6073], ["Ga", 0.6682, 0.3331, 0.6079], ["Ga", 0.8387, 0.6676, 0.61], ["Ga", 0.8343, 0.168, 0.6092], ["N", 0.1653, 0.6667, 0.5954], ["N", 0.3341, 0.002, 0.5947], ["N", 0.171, 0.169, 0.5959], ["N", 0.3328, 0.4989, 0.5959], ["N", 0.4996, 0.8328, 0.5948], ["N", 0.5022, 0.3356, 0.5958], ["N", 0.6708, 0.6695, 0.597], ["N", 0.8361, 0.9992, 0.598], ["N", 0.6681, 0.1662, 0.5947], ["N", 0.8342, 0.4996, 0.5951], ["N", 0.0024, 0.8353, 0.5953], ["N", 0.0016, 0.3332, 0.5951], ["Ga", 0.1663, 0.6668, 0.553], ["Ga", 0.3332, 0.0004, 0.5529], ["Ga", 0.1674, 0.1671, 0.5535], ["Ga", 0.3329, 0.4994, 0.5534], ["Ga", 0.5002, 0.8332, 0.5529], ["Ga", 0.4999, 0.3335, 0.5533], ["Ga", 0.6676, 0.6675, 0.554], ["Ga", 0.8338, 0.9995, 0.5542], ["Ga", 0.6671, 0.1666, 0.5527], ["Ga", 0.8337, 0.5003, 0.553], ["Ga", 0.0003, 0.8338, 0.5533], ["Ga", 0.0005, 0.3335, 0.5531], ["N", 0.0, 0.5, 0.5393], ["N", 0.1667, 0.8333, 0.5393], ["N", 0.0, 0.0, 0.5393], ["N", 0.1667, 0.3333, 0.5393], ["N", 0.3333, 0.6667, 0.5393], ["N", 0.3333, 0.1667, 0.5393], ["N", 0.5, 0.5, 0.5393], ["N", 0.6667, 0.8333, 0.5393], ["N", 0.5, 0.0, 0.5393], ["N", 0.6667, 0.3333, 0.5393], ["N", 0.8333, 0.6667, 0.5393], ["N", 0.8333, 0.1667, 0.5393], ["Ga", 0.0, 0.5, 0.4968], ["Ga", 0.1667, 0.8333, 0.4968], ["Ga", 0.0, 0.0, 0.4968], ["Ga", 0.1667, 0.3333, 0.4968], ["Ga", 0.3333, 0.6667, 0.4968], ["Ga", 0.3333, 0.1667, 0.4968], ["Ga", 0.5, 0.5, 0.4968], ["Ga", 0.6667, 0.8333, 0.4968], ["Ga", 0.5, 0.0, 0.4968], ["Ga", 0.6667, 0.3333, 0.4968], ["Ga", 0.8333, 0.6667, 0.4968], ["Ga", 0.8333, 0.1667, 0.4968], ["N", 0.1667, 0.6667, 0.4829], ["N", 0.3333, 1.0, 0.4829], ["N", 0.1667, 0.1667, 0.4829], ["N", 0.3333, 0.5, 0.4829], ["N", 0.5, 0.8333, 0.4829], ["N", 0.5, 0.3333, 0.4829], ["N", 0.6667, 0.6667, 0.4829], ["N", 0.8333, 1.0, 0.4829], ["N", 0.6667, 0.1667, 0.4829], ["N", 0.8333, 0.5, 0.4829], ["N", 0.0, 0.8333, 0.4829], ["N", 1.0, 0.3333, 0.4829], ["Ga", 0.1667, 0.6667, 0.4403], ["Ga", 0.3333, 1.0, 0.4403], ["Ga", 0.1667, 0.1667, 0.4403], ["Ga", 0.3333, 0.5, 0.4403], ["Ga", 0.5, 0.8333, 0.4403], ["Ga", 0.5, 0.3333, 0.4403], ["Ga", 0.6667, 0.6667, 0.4403], ["Ga", 0.8333, 1.0, 0.4403], ["Ga", 0.6667, 0.1667, 0.4403], ["Ga", 0.8333, 0.5, 0.4403], ["Ga", 0.0, 0.8333, 0.4403], ["Ga", 1.0, 0.3333, 0.4403], ["N", 0.0, 0.5, 0.4264], ["N", 0.1667, 0.8333, 0.4264], ["N", 0.0, 0.0, 0.4264], ["N", 0.1667, 0.3333, 0.4264], ["N", 0.3333, 0.6667, 0.4264], ["N", 0.3333, 0.1667, 0.4264], ["N", 0.5, 0.5, 0.4264], ["N", 0.6667, 0.8333, 0.4264], ["N", 0.5, 0.0, 0.4264], ["N", 0.6667, 0.3333, 0.4264], ["N", 0.8333, 0.6667, 0.4264], ["N", 0.8333, 0.1667, 0.4264], ["Ga", 0.0, 0.5, 0.3839], ["Ga", 0.1667, 0.8333, 0.3839], ["Ga", 0.0, 0.0, 0.3839], ["Ga", 0.1667, 0.3333, 0.3839], ["Ga", 0.3333, 0.6667, 0.3839], ["Ga", 0.3333, 0.1667, 0.3839], ["Ga", 0.5, 0.5, 0.3839], ["Ga", 0.6667, 0.8333, 0.3839], ["Ga", 0.5, 0.0, 0.3839], ["Ga", 0.6667, 0.3333, 0.3839], ["Ga", 0.8333, 0.6667, 0.3839], ["Ga", 0.8333, 0.1667, 0.3839], ["N", 0.1667, 0.6667, 0.37], ["N", 0.3333, 1.0, 0.37], ["N", 0.1667, 0.1667, 0.37], ["N", 0.3333, 0.5, 0.37], ["N", 0.5, 0.8333, 0.37], ["N", 0.5, 0.3333, 0.37], ["N", 0.6667, 0.6667, 0.37], ["N", 0.8333, 1.0, 0.37], ["N", 0.6667, 0.1667, 0.37], ["N", 0.8333, 0.5, 0.37], ["N", 0.0, 0.8333, 0.37], ["N", 1.0, 0.3333, 0.37], ["H", 0.3333, 1.0, 0.3478], ["H", 0.1667, 0.1667, 0.3478], ["H", 0.3333, 0.5, 0.3478], ["H", 0.5, 0.8333, 0.3478], ["H", 0.6667, 0.6667, 0.3478], ["H", 0.6667, 0.1667, 0.3478], ["H", 0.8333, 0.5, 0.3478], ["H", 0.0, 0.8333, 0.3478], ["H", 1.0, 0.3333, 0.3478], ["Ga", 0.0008, 0.4985, 0.0001], ["Ga", 0.1668, 0.8341, 0.9997], ["Ga", 0.9942, 0.9963, 0.9994], ["Ga", 0.1672, 0.3323, 0.0011], ["Ga", 0.3357, 0.6705, 0.9988], ["Ga", 0.3286, 0.1624, 0.0029], ["Ga", 0.4969, 0.4959, 0.9987], ["Ga", 0.6636, 0.8357, 0.0003], ["Ga", 0.4983, 0.9995, 0.9992], ["Ga", 0.6677, 0.3327, 0.0001], ["Ga", 0.8313, 0.6655, 0.9987], ["Ga", 0.8348, 0.1686, 0.0032], ["N", 0.1675, 0.6672, 0.013], ["N", 0.3332, 0.9989, 0.0149], ["N", 0.1612, 0.1633, 0.0145], ["N", 0.3344, 0.5014, 0.0129], ["N", 0.4984, 0.8354, 0.0146], ["N", 0.4983, 0.3319, 0.014], ["N", 0.6621, 0.6654, 0.0126], ["N", 0.8307, 0.999, 0.0152], ["N", 0.665, 0.1658, 0.0138], ["N", 0.835, 0.5006, 0.0138], ["N", 0.998, 0.8313, 0.0131], ["N", 0.0033, 0.3344, 0.0155], ["Ga", 0.1671, 0.6669, 0.0558], ["Ga", 0.3337, 0.9993, 0.0567], ["Ga", 0.165, 0.1659, 0.0567], ["Ga", 0.3341, 0.5009, 0.0559], ["Ga", 0.4999, 0.8339, 0.0563], ["Ga", 0.5002, 0.3337, 0.0564], ["Ga", 0.6659, 0.6666, 0.0556], ["Ga", 0.833, 0.9994, 0.0568], ["Ga", 0.6655, 0.1661, 0.0563], ["Ga", 0.834, 0.5005, 0.056], ["Ga", 0.9996, 0.8329, 0.0558], ["Ga", 0.0009, 0.3339, 0.0571], ["N", 0.0, 0.5, 0.0703], ["N", 0.1667, 0.8333, 0.0703], ["N", 0.0, 0.0, 0.0703], ["N", 0.1667, 0.3333, 0.0703], ["N", 0.3333, 0.6667, 0.0703], ["N", 0.3333, 0.1667, 0.0703], ["N", 0.5, 0.5, 0.0703], ["N", 0.6667, 0.8333, 0.0703], ["N", 0.5, 0.0, 0.0703], ["N", 0.6667, 0.3333, 0.0703], ["N", 0.8333, 0.6667, 0.0703], ["N", 0.8333, 0.1667, 0.0703], ["Ga", 0.0, 0.5, 0.1129], ["Ga", 0.1667, 0.8333, 0.1129], ["Ga", 0.0, 0.0, 0.1129], ["Ga", 0.1667, 0.3333, 0.1129], ["Ga", 0.3333, 0.6667, 0.1129], ["Ga", 0.3333, 0.1667, 0.1129], ["Ga", 0.5, 0.5, 0.1129], ["Ga", 0.6667, 0.8333, 0.1129], ["Ga", 0.5, 0.0, 0.1129], ["Ga", 0.6667, 0.3333, 0.1129], ["Ga", 0.8333, 0.6667, 0.1129], ["Ga", 0.8333, 0.1667, 0.1129], ["N", 0.1667, 0.6667, 0.1268], ["N", 0.3333, 1.0, 0.1268], ["N", 0.1667, 0.1667, 0.1268], ["N", 0.3333, 0.5, 0.1268], ["N", 0.5, 0.8333, 0.1268], ["N", 0.5, 0.3333, 0.1268], ["N", 0.6667, 0.6667, 0.1268], ["N", 0.8333, 1.0, 0.1268], ["N", 0.6667, 0.1667, 0.1268], ["N", 0.8333, 0.5, 0.1268], ["N", 0.0, 0.8333, 0.1268], ["N", 1.0, 0.3333, 0.1268], ["Ga", 0.1667, 0.6667, 0.1693], ["Ga", 0.3333, 1.0, 0.1693], ["Ga", 0.1667, 0.1667, 0.1693], ["Ga", 0.3333, 0.5, 0.1693], ["Ga", 0.5, 0.8333, 0.1693], ["Ga", 0.5, 0.3333, 0.1693], ["Ga", 0.6667, 0.6667, 0.1693], ["Ga", 0.8333, 1.0, 0.1693], ["Ga", 0.6667, 0.1667, 0.1693], ["Ga", 0.8333, 0.5, 0.1693], ["Ga", 0.0, 0.8333, 0.1693], ["Ga", 1.0, 0.3333, 0.1693], ["N", 0.0, 0.5, 0.1832], ["N", 0.1667, 0.8333, 0.1832], ["N", 0.0, 0.0, 0.1832], ["N", 0.1667, 0.3333, 0.1832], ["N", 0.3333, 0.6667, 0.1832], ["N", 0.3333, 0.1667, 0.1832], ["N", 0.5, 0.5, 0.1832], ["N", 0.6667, 0.8333, 0.1832], ["N", 0.5, 0.0, 0.1832], ["N", 0.6667, 0.3333, 0.1832], ["N", 0.8333, 0.6667, 0.1832], ["N", 0.8333, 0.1667, 0.1832], ["Ga", 0.0, 0.5, 0.2257], ["Ga", 0.1667, 0.8333, 0.2257], ["Ga", 0.0, 0.0, 0.2257], ["Ga", 0.1667, 0.3333, 0.2257], ["Ga", 0.3333, 0.6667, 0.2257], ["Ga", 0.3333, 0.1667, 0.2257], ["Ga", 0.5, 0.5, 0.2257], ["Ga", 0.6667, 0.8333, 0.2257], ["Ga", 0.5, 0.0, 0.2257], ["Ga", 0.6667, 0.3333, 0.2257], ["Ga", 0.8333, 0.6667, 0.2257], ["Ga", 0.8333, 0.1667, 0.2257], ["N", 0.1667, 0.6667, 0.2396], ["N", 0.3333, 1.0, 0.2396], ["N", 0.1667, 0.1667, 0.2396], ["N", 0.3333, 0.5, 0.2396], ["N", 0.5, 0.8333, 0.2396], ["N", 0.5, 0.3333, 0.2396], ["N", 0.6667, 0.6667, 0.2396], ["N", 0.8333, 1.0, 0.2396], ["N", 0.6667, 0.1667, 0.2396], ["N", 0.8333, 0.5, 0.2396], ["N", 0.0, 0.8333, 0.2396], ["N", 1.0, 0.3333, 0.2396], ["H", 0.3333, 1.0, 0.2618], ["H", 0.1667, 0.1667, 0.2618], ["H", 0.3333, 0.5, 0.2618], ["H", 0.5, 0.8333, 0.2618], ["H", 0.6667, 0.6667, 0.2618], ["H", 0.6667, 0.1667, 0.2618], ["H", 0.8333, 0.5, 0.2618], ["H", 0.0, 0.8333, 0.2618], ["H", 1.0, 0.3333, 0.2618], ["O", 0.8806, 0.1468, 0.8657], ["Ti", 0.3232, 0.9928, 0.9391], ["O", 0.2832, 0.9882, 0.8537], ["O", 0.8918, 0.881, 0.7884], ["O", 0.1457, 0.3285, 0.6506], ["O", 0.4979, 0.6092, 0.8454], ["O", 0.4061, 0.6906, 0.7931], ["O", 0.6696, 0.3434, 0.9606], ["O", 0.1365, 0.3842, 0.8536], ["O", 0.4797, 0.9959, 0.9589], ["O", 0.0015, 0.3049, 0.6972], ["O", 0.4829, 0.4498, 0.9569], ["Ti", 0.5611, 0.8038, 0.7687], ["Ti", 0.6997, 0.0652, 0.8779], ["Ti", 0.4691, 0.5534, 0.8086], ["O", 0.0726, 0.417, 0.9042], ["O", 0.9688, 0.1638, 0.9183], ["O", 0.3757, 0.7022, 0.9599], ["Ga", 0.2193, 0.5549, 0.7837], ["Ti", 0.8269, 0.3241, 0.6699], ["O", 0.5136, 0.4159, 0.8034], ["Ti", 0.7324, 0.8797, 0.7054], ["O", 0.1751, 0.8475, 0.6488], ["Ti", 0.8071, 0.6871, 0.7812], ["O", 0.6872, 0.9893, 0.9138], ["O", 0.796, 0.6411, 0.9598], ["Ti", 0.5149, 0.3048, 0.7749], ["Ti", 0.2945, 0.6676, 0.7229], ["Ga", 0.0425, 0.168, 0.6769], ["O", 0.5337, 0.3775, 0.6967], ["Ti", 0.4831, 0.8534, 0.6666], ["O", 0.9996, 0.4909, 0.6496], ["Ti", 0.8787, 0.0326, 0.7779], ["O", 0.2383, 0.1594, 0.8062], ["O", 0.5759, 0.908, 0.8571], ["O", 0.1359, 0.6004, 0.6949], ["O", 0.6116, 0.2191, 0.7474], ["O", 0.2055, 0.9715, 0.9049], ["O", 0.4314, 0.265, 0.8621], ["Ti", 0.5032, 0.5258, 0.6869], ["O", 0.9453, 0.7096, 0.7563], ["O", 0.6755, 0.3206, 0.6482], ["O", 0.6522, 0.686, 0.6967], ["O", 0.4222, 0.2056, 0.9168], ["Ga", 0.3065, 0.041, 0.8147], ["O", 0.9893, 0.1682, 0.8047], ["O", 0.3598, 0.1637, 0.6499], ["O", 0.6166, 0.8249, 0.6501], ["O", 0.491, 0.9948, 0.6474], ["O", 0.7455, 0.8931, 0.7444], ["Ti", 0.7473, 0.4001, 0.7293], ["Ti", 0.4643, 0.7291, 0.8675], ["O", 0.9326, 0.4628, 0.853], ["Ti", 0.1329, 0.8158, 0.7632], ["O", 0.4948, 0.5039, 0.6492], ["O", 0.466, 0.7035, 0.737], ["Ti", 0.2381, 0.8434, 0.8826], ["Ti", 0.6684, 0.4848, 0.9425], ["O", 0.8637, 0.1853, 0.9633], ["O", 0.3736, 0.2789, 0.751], ["O", 0.3185, 0.6668, 0.6486], ["Ti", 0.997, 0.311, 0.7381], ["Ti", 0.3278, 0.2875, 0.9392], ["O", 0.8399, 0.1958, 0.6489], ["Ti", 0.6682, 0.1311, 0.7804], ["O", 0.1918, 0.8621, 0.9604], ["Ti", 0.0971, 0.5312, 0.8721], ["O", 0.1898, 0.9847, 0.7454], ["Ti", 0.5379, 0.0467, 0.7198], ["Ti", 0.5104, 0.2304, 0.6752], ["O", 0.4876, 0.7171, 0.9056], ["Ti", 0.1861, 0.5059, 0.6701], ["Ti", 0.0321, 0.3377, 0.9419], ["O", 0.6243, 0.6807, 0.7841], ["O", 0.3732, 0.8839, 0.9115], ["O", 0.1824, 0.1463, 0.6977], ["O", 0.8502, 0.4984, 0.6938], ["O", 0.2324, 0.2633, 0.9055], ["O", 0.2247, 0.7162, 0.7537], ["O", 0.6825, 0.4737, 0.7568], ["O", 0.3734, 0.8291, 0.7013], ["O", 0.2818, 0.6936, 0.8625], ["O", 0.9459, 0.9781, 0.961], ["Ti", 0.158, 0.2508, 0.8212], ["O", 0.6595, 0.8764, 0.9612], ["O", 0.5248, 0.9623, 0.7543], ["Ti", 0.9914, 0.6582, 0.6753], ["O", 0.2948, 0.1403, 0.9629], ["O", 0.2716, 0.43, 0.8025], ["O", 0.6739, 0.4695, 0.9038], ["O", 0.044, 0.1573, 0.7486], ["O", 0.0822, 0.6813, 0.8881], ["O", 0.0556, 0.8279, 0.695], ["Ti", 0.4964, 0.8338, 0.9362], ["Ti", 0.1729, 0.9794, 0.6734], ["O", 0.8246, 0.1655, 0.7571], ["O", 0.8905, 0.007, 0.6912], ["O", 0.0616, 0.0264, 0.6498], ["O", 0.1817, 0.3287, 0.9599], ["O", 0.6917, 0.9796, 0.7937], ["O", 0.647, 0.1917, 0.88], ["O", 0.7604, 0.2909, 0.8019], ["O", 0.9002, 0.4097, 0.7426], ["O", 0.0198, 0.4682, 0.9616], ["O", 0.3278, 0.5252, 0.6948], ["Ga", 0.5721, 0.2984, 0.8883], ["O", 0.0603, 0.5329, 0.7996], ["Ti", 0.2773, 0.1402, 0.8799], ["Ti", 0.8932, 0.4674, 0.8152], ["Ti", 0.0559, 0.2412, 0.8809], ["O", 0.1869, 0.8683, 0.7987], ["O", 0.6809, 0.2302, 0.6974], ["O", 0.6236, 0.9654, 0.6973], ["O", 0.4788, 0.1375, 0.7951], ["Ti", 0.8343, 0.0272, 0.9428], ["O", 0.4078, 0.08, 0.7002], ["Ti", 0.2003, 0.1471, 0.7381], ["O", 0.8354, 0.5986, 0.8103], ["O", 0.8834, 0.6692, 0.6483], ["O", 0.1685, 0.4593, 0.7476], ["O", 0.1318, 0.1478, 0.8584]]}, "definitions": "The barrier for holes is the channel's valence edge less the insulator's, and that for electrons is the insulator's conduction edge less the channel's. By our own rule, the glass's valence edge passes over one filled level for every 20 anions, which in oxides usually puts it 0.2 to 0.7 eV under the highest, and with nitrogen can put it further. Its conduction edge passes over up to as many empty levels that are spread over fewer than ten atoms.", "run_times": ["r²SCAN and HSE06 on the channel's crystal (4 atoms): 11 s on 16 vCPUs (Intel Xeon).", "melt, quench and vibrations of the glass with PET-MAD, 6 runs (106 atoms): 951 to 2,328 s each on 4 vCPUs (AMD EPYC, Intel Xeon).", "r²SCAN relaxation of the glass in the DFT code, 6 runs (106 atoms): 289 to 1,192 s each on 16 vCPUs (AMD EPYC, Intel Xeon).", "levels of the glass in the DFT code, once with HSE06 and twice with dielectric-dependent PBE0, 6 runs (106 atoms): 273 to 682 s each on 16 vCPUs (AMD EPYC, Intel Xeon).", "melt and quench of the insulator on the channel with PET-MAD, 10 runs (289 atoms): 696 to 1,691 s each on 16 vCPUs (AMD EPYC, Intel Xeon).", "r²SCAN relaxation of the stack in the DFT code, 10 runs (379 atoms): 372 to 1,015 s each on 16 vCPUs (AMD EPYC, Intel Xeon)."]}